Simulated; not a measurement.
{"step": "Cu(hfac)2* → Cu(hfac)* + hfac*", "covered_by": "C2H5*, 5 in the cell, or 2.7 a nm²", "abbreviations": {"hfac": "hexafluoroacetylacetonate, C5HO2F6"}, "face": "θ-CuAl₂(001)", "about": "Part of a network of reactions for the thermal atomic layer deposition of CuAl2 on itself. The slab was cut from the crystal at rev-vdW-DF2's lattice (a = 6.044, c = 4.870 Å), and is 7.1 Å thick, with its lowest 55% of atoms held and Al outermost. In rev-vdW-DF2 it had the lowest surface energy of 29 endings of 9 low-index faces that aren't polar, each in its smallest cell, at chemical potentials midway between those of the film's equilibria with its two neighbouring solids. In rev-vdW-DF2's tests of this slab with Cl, CO and an adatom, a finer k-mesh than the energies' moved an energy of adsorption by up to 0.07 eV (5.8%), a wider cell (where the site was the same) by 0.02 eV (1.8%), and more held layers by 0.10 eV (8.0%), where the percentages are of those energies' mean size. The film is taken to be this form of the crystal, though it may grow in another, or be amorphous.", "method": "Plane-wave PAW DFT in our DFT code. rev-vdW-DF2 made the structures and vibrations, from starts that learned potentials proposed, and r²SCAN+rVV10, optB88-vdW and RPBE are single points on those structures. optB88-vdW is close kin to rev-vdW-DF2, so their agreement shows little. RPBE has no dispersion, so it binds large fragments too weakly, to the slab and to each other. A star marks what is adsorbed. Energies are electronic, with no zero-point energy unless they say so. PET-MAD ran with D3 dispersion. The slab is Al80Cu30, with its lowest 60 atoms held, in a cell of 1.83 nm² by 25 Å, with a dipole correction. Its k-mesh is 2×2 shifted for structures and 3×3 for energies, which are extrapolated from a Gaussian smearing of 0.2 eV. Each energy had a search for lower electronic states. rev-vdW-DF2's also tested for a magnet, and the other methods have spin only where it found one. In a bond or a structure the slab's atoms are marked (s) and the layer's (l), and z is from the slab's highest atom under the layer alone. Atoms count as bonded within 1.22 times the sum of their covalent radii plus 0.1 Å, and hollows of different stacking aren't told apart. Wavenumbers are with the slab held still, so by the reduced mass the stretch of a bond to one of its atoms is too low, by up to about half where that atom is much the lighter. The layer is held still too, so the stretch of a heavy atom's bond to one of its light atoms can be several times too low. The layer's copies are spectators, and whatever the equation names is added to them. Every structure has that same count, which stay whole on the slab but are arranged anew, and its energy is taken against the layer alone, as its own search arranged it, which needn't be the lowest way. What is added can squeeze the spectators into the rest of a small cell, which can cost more than on a wide face at this coverage. Only a metal atom that is added, bare or in a complex, may bond to spectators, and not if one of its ligands is their like. Any other bond to one counts as another species, and so as another step. Whether such a layer would form, or last at a process's temperature, isn't tested here. Each reactant and product is at its lowest found, in a cell of its own with the whole layer. But Cu(hfac)2* was sought by landing the free molecule, so a lower form may lie behind a barrier. A path may pass through such a form, and the values still count from the given one.", "the_layer_alone_in_rev-vdW-DF2": {"copies_by_their_bonds": {"C to 1 Al": 5}}, "search": "The learned potential PET-MAD began 64 scans, tried tops in 144 further arrangements of the spectators, and refined the lowest. DFT tried 1 of its lowest paths, and a lower one may exist. Moves between sites, of the spectators too, are taken to be faster than the step.", "known_errors": ["Against 15 barriers of small molecules on Ru, Rh, Ir and NiAl, derived from measurements (three are those of functionals that match molecular beams, one of them RPBE), the mean absolute error was 0.41 eV (46% of the mean size) in rev-vdW-DF2, 0.50 (55%) in r²SCAN+rVV10, 0.35 (39%) in optB88-vdW and 0.16 (18%) in RPBE. On average rev-vdW-DF2 put the 7 from the gas 0.56 eV (77%) too low, the 5 splittings on the surface 0.29 eV (31%) too low and the 3 recombinations 0.28 eV (22%) too high. In rev-vdW-DF2, 29 differences between them of over 0.2 eV (0.87 on average) were 58% off, and 86% had the right sign. So rev-vdW-DF2 missed our pass mark (0.2 eV and 25%, with differences under 50% off and 85% right in sign). RPBE met it. Trends between faces are barely tested. No measured case had a halogen, a precursor or a large ligand, or was on Mo or a silicide.", "In all 26 whole reactions that were checked against tabulated enthalpies (of metal halides, carbonyls and RuO₄), all four methods put the way from the gaseous precursor to the film too far uphill, by a mean 1.6 to 1.9 eV a molecule (47% to 57% of the mean size). Their spread doesn't show this error, and how it's shared among the steps is unknown.", "That check is of clean faces. Among spectators only two values were checked, water's binding among O on Ru and CO's barrier to burning among O on Rh (with 0.44 of a layer, against the measured 0.5), and the mean absolute error was 0.18 eV (20% of the mean size) in rev-vdW-DF2, 0.33 (37%) in r²SCAN+rVV10, 0.18 (21%) in optB88-vdW and 0.27 (30%) in RPBE. These are too few for a pass.", "A lower arrangement may exist. A fragment that is no step's reactant has seldom had such a start.", "Of 161 random states and tops on covered faces, a search twice as long from another seed found one lower by over 0.1 eV for 29 (18%), by 1.12 eV at most, and only a higher one for 25. It found one for 1 of the 2 that had none.", "In 14 random cases with no spin in the narrower cells, VASP's r²SCAN+rVV10 gave the saddles' heights over their two ends within 0.008 eV of this program's on average (1.0% of their mean size), and 0.04 eV at worst."], "outcome": "The top is a saddle that was converged on DFT's forces, with a negative curvature along its mode. DFT relaxations from its two sides gave the structures before and after it. Those could stop at 0.05 eV/Å, so either may be a shelf and no true minimum. It's the highest point of a path of several stages, not all of which DFT followed.", "top_above_the_reactants_eV": {"covered": {"rev-vdW-DF2": 0.35, "r²SCAN+rVV10": 0.47, "optB88-vdW": 0.28, "RPBE": 0.26, "range": "0.21 eV, 62% of their mean size (0.19 eV without RPBE)"}, "clean": {"r²SCAN+rVV10": 0.54, "optB88-vdW": 0.29, "RPBE": 0.29}}, "top_above_the_free_molecule_eV": {"covered": {"rev-vdW-DF2": -5.4, "r²SCAN+rVV10": -5.82, "optB88-vdW": -6.07, "RPBE": -1.32, "range": "4.75 eV, 102% of their mean size (0.67 eV without RPBE)", "signs": "agree"}, "clean": {"r²SCAN+rVV10": -5.96, "optB88-vdW": -6.31, "RPBE": -2.99}}, "rise_of_the_top_from_the_clean_face_eV": {"r²SCAN+rVV10": 0.14, "optB88-vdW": 0.23, "RPBE": 1.67, "signs": "agree"}, "entrance": "PET-MAD pressed the molecule through the layer onto the slab and lifted it off in several ways, and DFT relaxed only the highest point of the lowest one or two, with the height of its centre held and springs that keep its bonds from stretching far, which can raise it. A point whose layer then moved by over 0.8 Å is passed over, so the easiest way in may be lower. It lay 5.0 Å from the slab, and at -0.31 eV against the free molecule in rev-vdW-DF2. So no clear barrier over the gas was seen, but the potential may hide one further in. The layer moved by up to 0.5 Å in that relaxation, so a point further in may lie higher.", "rates": {"about": "By transition-state theory, at kT/h over the highest in free energy of the top and the two sides, with no tunnelling, diffusion or count of equivalent paths. Where two fragments meet, a constant is per site, and is to be multiplied by both coverages. The adsorbate's atoms vibrate harmonically on a rigid slab, with imaginary modes and those under 50 cm⁻¹ raised to that, which understates the entropy of what is loosely bound. They leave out the layer's own vibrations and the entropy of its arrangements. The products apart have no energy here, so no rise to them is counted.", "°C": [200, 300, 400], "forward": {"rev-vdW-DF2_zero_point_change_to_the_top_eV": -0.02, "rev-vdW-DF2_prefactor_over_the_top_at_300_°C_per_s": "4.5e+12", "log10_rate_constant_per_s": {"rev-vdW-DF2": [9.1, 9.7, 10.2], "r²SCAN+rVV10": [7.8, 8.7, 9.3], "optB88-vdW": [9.9, 10.4, 10.7], "RPBE": [10.1, 10.5, 10.9], "range": [2.3, 1.8, 1.6], "range_without_RPBE": [2.1, 1.7, 1.4]}}, "from_the_gas": {"about": "Of an ideal gas that is trapped at every collision, and then either leaves or takes this step, on 15 sites a nm². It assumes a free way to where the path begins, which may be a ready hole in the layer, so the real chance may be orders of magnitude lower.", "collisions_per_site_and_s_at_10_Pa": [3700.0, 3400.0, 3100.0], "log10_chance_per_collision_if_the_way_in_is_free": {"rev-vdW-DF2": [0.0, 0.0, 0.0], "r²SCAN+rVV10": [0.0, 0.0, 0.0], "optB88-vdW": [0.0, 0.0, 0.0], "RPBE": [0.0, 0.0, 0.0], "range": [0.0, 0.0, 0.0], "range_without_RPBE": [0.0, 0.0, 0.0]}}}, "in_rev-vdW-DF2": {"apart": {"Cu(hfac)2*": "Cu to 4 Al and 1 Cu; O to 1 Al (×3); C to 1 Al (×2); F to 1 Al; O to 2 Al"}, "along_the_path": {"before": {"eV_against_the_top_on_the_structures_mesh": -0.32, "parting_Cu1–O16_Å": 2.06, "bonded": "Cu to 3 Al and 1 Cu; O to 1 Al (×2); C to 1 Al (×2); O to 2 Al (×2); F to 1 Al"}, "top": {"eV_against_the_top_on_the_structures_mesh": 0.0, "parting_Cu1–O16_Å": 2.65, "bonded": "Cu to 3 Al and 1 Cu; O to 1 Al (×2); C to 1 Al (×2); O to 2 Al (×2); F to 1 Al"}, "after": {"eV_against_the_top_on_the_structures_mesh": -0.25, "parting_Cu1–O16_Å": 3.66, "bonded": "Cu to 3 Al; O to 1 Al (×2); C to 1 Al (×2); O to 2 Al (×2); F to 1 Al"}}, "at_the_top": {"bonds_to_the_slab_Å": {"Cu1–Al(s)": [2.32, 2.43, 2.79], "Cu1–Cu(s)": [2.71], "O2–Al(s)": [1.82], "C6–Al(s)": [2.1], "O7–Al(s)": [1.8, 1.96], "F10–Al(s)": [2.28], "O16–Al(s)": [1.81], "C20–Al(s)": [2.14], "O21–Al(s)": [1.86, 1.94]}, "own_bonds_Å": {"Cu1–O2": 2.09, "O2–C3": 1.35, "C3–C4": 1.34, "C4–C6": 1.47, "C6–O7": 1.47, "C6–C8": 1.5, "C8–F9": 1.34, "C8–F10": 1.42, "C8–F11": 1.36, "C3–C12": 1.51, "C12–F13": 1.35, "C12–F14": 1.37, "C12–F15": 1.36, "O16–C17": 1.35, "C17–C18": 1.35, "C18–C20": 1.49, "C20–O21": 1.49, "C20–C22": 1.53, "C22–F23": 1.37, "C22–F24": 1.35, "C22–F25": 1.35, "C17–C26": 1.51, "C26–F27": 1.36, "C26–F28": 1.36, "C26–F29": 1.35}, "bader_charge_e": -5.36, "bader_charges_e": {"Cu1": -0.16, "O2": -1.34, "C3": 0.57, "C4": -0.01, "C6": 0.03, "O7": -1.46, "C8": 1.64, "F9": -0.63, "F10": -0.69, "F11": -0.62, "C12": 1.71, "F13": -0.63, "F14": -0.63, "F15": -0.62, "O16": -1.33, "C17": 0.59, "C18": -0.03, "C20": -0.09, "O21": -1.41, "C22": 1.69, "F23": -0.68, "F24": -0.62, "F25": -0.64, "C26": 1.72, "F27": -0.63, "F28": -0.62, "F29": -0.63}, "work_function_eV": {"the_layer_alone": 4.24, "with_it": 4.67}, "wavenumbers_cm-1": "48i 32 34 41 50 55 61 63 63 70 82 84 95 107 116 123 133 147 154 156 188 192 203 231 245 252 253 285 287 292 320 321 336 364 365 380 445 451 469 471 488 490 504 512 523 544 561 593 598 604 627 649 658 660 687 713 735 759 770 821 832 834 853 907 919 956 1005 1017 1039 1049 1059 1081 1097 1103 1114 1119 1143 1159 1196 1255 1263 1328 1333 1636 1655 3109 3110", "to_the_nearest_spectators_Å": ["Cu1–H(l) 2.20", "F11–H(l) 2.63", "C18–H(l) 2.67"], "structure_Å": "Cu1 0.00 0.00 0.91; O2 1.99 0.11 1.56; C3 2.67 0.53 2.65; C4 3.36 1.68 2.76; H5 3.89 1.84 3.70; C6 3.53 2.76 1.78; O7 2.60 2.71 0.65; C8 3.39 4.08 2.48; F9 4.14 4.17 3.58; F10 3.78 5.18 1.68; F11 2.11 4.37 2.82; C12 2.66 -0.50 3.74; F13 3.27 -0.09 4.87; F14 3.31 -1.65 3.33; F15 1.40 -0.88 4.05; O16 -1.73 1.89 1.60; C17 -2.41 2.49 2.59; C18 -2.91 3.74 2.57; H19 -3.49 4.07 3.44; C20 -2.59 4.81 1.58; O21 -1.41 4.42 0.76; C22 -2.15 5.99 2.45; F23 -1.52 6.98 1.73; F24 -1.26 5.67 3.43; F25 -3.22 6.57 3.05; C26 -2.53 1.63 3.82; F27 -3.06 0.41 3.54; F28 -1.30 1.40 4.35; F29 -3.30 2.19 4.78; Cu(s) 0.04 1.48 -1.35; Al(s) 0.84 -2.25 -0.51; Al(s) -1.65 -0.34 -0.68; Al(s) 2.13 0.15 -0.25; Al(s) 4.37 2.44 -0.12; Al(s) 1.41 3.34 -0.56; Al(s) 3.72 5.78 -0.52; Al(s) -1.69 2.67 -0.04; Al(s) -3.91 5.24 -0.05; Al(s) -0.85 5.61 -0.55; H(l) -1.48 -0.97 2.22; H(l) 1.35 6.85 2.38; H(l) -5.47 3.00 2.53"}}, "notes": ["Cu(hfac)2* is bound differently on the clean face (Cu to 4 Al and 1 Cu; O to 1 Al (×3); C to 1 Al (×2); F to 1 Al; O to 2 Al), so the two faces' values are of unlike states."], "doubts": ["Some of these results are doubtful; see the notes after them."], "notes_on_the_results": {"doubts": ["Cu(hfac)2*, with the layer, moves an atom of the slab by about 1.07 Å, so it doesn't simply lie on the face as that was cut.", "On PET-MAD 9 of 56 starts of Cu(hfac)2* broke up, so it may split where it reaches the slab, as most of those starts put it in a ready hole in the layer. Its state is only the lowest that stayed whole.", "On PET-MAD 41 of 112 starts of Cu(hfac)2* on the clean face broke up, so it may split as it lands. Its state is only the lowest that stayed whole.", "The top, with the layer, moves an atom of the slab by about 1.1 Å, so it doesn't simply lie on the face as that was cut."]}, "run_times": ["a search for a fragment's layers with the learned potential PET-MAD (250 atoms): 13,438 s on 16 vCPUs (AMD EPYC).", "anneals by molecular dynamics, and relaxations with a learned potential, and not DFT (145 atoms): 63 s on one shared H100.", "relaxations with a learned potential, and not DFT (145 atoms): 2 s on one shared H100.", "rev-vdW-DF2 relaxation of a slab in our DFT code, 5 runs (145 atoms): 210 to 671 s each on 16 vCPUs (AMD EPYC, Intel Xeon).", "rev-vdW-DF2 single point on a slab in our DFT code, with a search for lower electronic states, 3 runs (145 to 174 atoms): 80 to 715 s each on 16 vCPUs (AMD EPYC, Intel Xeon).", "a search for a fragment's poses with the learned potential PET-MAD (139 atoms): 3,090 s on 16 vCPUs (AMD EPYC).", "a search for a step's saddles with the learned potential PET-MAD, 2 runs (139 to 174 atoms): 2,222 to 7,843 s each on 16 vCPUs (AMD EPYC).", "a search for a fragment's poses among spectators with the learned potential PET-MAD (174 atoms): 3,448 s on 16 vCPUs (Intel Xeon).", "rev-vdW-DF2 search for a saddle and its ends in our DFT code, with the learned potential PET-MAD choosing the steps (174 atoms): 962 s on 16 vCPUs (AMD EPYC).", "r²SCAN+rVV10 single point on a slab in our DFT code, with a search for lower electronic states, 2 runs (145 to 174 atoms): 206 to 265 s each on 16 vCPUs (AMD EPYC).", "optB88-vdW single point on a slab in our DFT code, with a search for lower electronic states, 2 runs (145 to 174 atoms): 91 to 295 s each on 16 vCPUs (Intel Xeon).", "RPBE single point on a slab in our DFT code, with a search for lower electronic states, 2 runs (145 to 174 atoms): 69 to 281 s each on 16 vCPUs (AMD EPYC, Intel Xeon).", "rev-vdW-DF2 force constants of an adsorbate by finite differences in our DFT code, 5 runs (174 atoms): 946 to 1,401 s each on 16 vCPUs (AMD EPYC)."]}